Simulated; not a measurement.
{"formula": "NiNb2O6", "space_group": "P4_2/mnm", "property": "vacancy", "of": {"defect": "Nb vacancy", "charge": 0}, "method": {"name": "r²SCAN+U (U = 2.4 eV on Ni) supercell, relaxed in a fixed cell", "program": "dft", "known_error": ""}, "notes": ["Only the neutral defect was calculated, though in a crystal with a gap a charged one may cost less.", "The remaining notes are on the crystal's structure and ground state.", "In our tests on oxides of divalent Mn or Ni, the gap in r²SCAN with a U was mostly too narrow, by up to 1.8 eV.", "r²SCAN+U can choose the wrong magnetic order, or give one to a crystal that really has none."], "structure": {"cell": {"a": 4.733, "c": 9.098}, "sites": [["Ni", "2a", 0, 0, 0], ["Nb", "4e", 0, 0, 0.3315], ["O", "4f", 0.3097, 0.3097, 0], ["O", "8j", 0.2976, 0.2976, 0.3262]], "relaxed_in": "r²SCAN+U (U = 2.4 eV on Ni)", "starting_structure": "a calculated one from the Materials Project"}, "values": {"formation_energy_with_its_atom_put_in_its_element_eV": null, "element_as": null, "change_of_net_moment_muB": null}, "ground_state": {"method": "r²SCAN+U", "program": "dft", "energy_above_hull_meV_per_atom": 30, "magnetic_order": "antiferromagnetic"}, "notes_on_the_results": {"notes": ["Its energy isn't settled. The crystal itself has a lower form, into which the defect lets it relax. With the atom put back, the supercell of 108 atoms relaxes to 7 meV per atom under the crystal, or 0.73 eV in all. There Nb has moved furthest, by 0.22 Å, and to within 0.1 Å the space group is P2_1/c. In a supercell of 108 atoms that repeats every 10.3 Å, the calculation gave 14.06 eV for the vacancy, against bcc Nb (space group Im-3m). The vacancy is set against the supercell relaxed without it, which lies 0.73 eV under the undistorted crystal. The cell's net moment changed by 1.00 μB. A lone vacancy's energy in this crystal may be very different, so nothing here counts as a value. A learned potential (PET-OMat) finds the crystal itself ready to distort, as DFT does, so DFT started from the undistorted crystal. There was no general search for other minima, and one may be lower. Five further starting structures for DFT had a new bond or two between the vacancy's anions, or one anion moved into the empty site. One of the second kind gave the lowest form. Its lead over the other forms may include the crystal's own gain.", "The remaining notes are on the crystal's structure and ground state.", "The crystal lies 30 meV per atom above another structure of this formula, a measured one (COD 2002316) in space group Pbcn."]}, "run_times": {"this_property": ["The learned potential PET-OMat, relaxations of a supercell with a vacancy (107 atoms, 1 defect position): 1.9 min on 16 vCPUs (AMD EPYC).", "r²SCAN+U relaxation in a fixed cell, 14 runs (107 atoms, 8 k-points, spin-polarised): from 4.8 min (13 steps) to 17 min (25 steps) on 16 vCPUs, summing to 2.1 h.", "r²SCAN+U relaxation in a fixed cell, 7 runs (8 k-points, spin-polarised): from 9 s (108 atoms, 6 steps) to 27 s (107 atoms, 24 steps) on one H100 GPU, summing to 2.4 min.", "r²SCAN+U single point, 2 runs (36 atoms, spin-polarised): 65 s (24 k-points) and 1.9 min (36 k-points) on 4 vCPUs (Intel Xeon).", "r²SCAN+U single point, 2 runs (12 k-points, spin-polarised): 74 s (108 atoms) and 2.3 min (107 atoms) on 16 vCPUs.", "r²SCAN+U single point (107 atoms, 12 k-points, spin-polarised): 7 s on one H100 GPU.", "Together these used 35 vCPU-hours and 2.5 min of an H100.", "Its runs, timed or not, include those on the perfect crystal, but not any shared ones behind its element's energy."]}}